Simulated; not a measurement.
{"formula": "Sr2MgUS5", "space_group": "Cmc2_1", "property": "refractive index and optical absorption", "method": {"name": "r²SCAN by independent particles, moved to HSE06's gap, without excitons, local fields, phonons or spin–orbit coupling", "program": "dft", "known_error": "We have no test on magnets, and in our tests on 54 other crystals with direct gaps over 1.2 eV, it missed the refractive index measured below the gap by 3% on average."}, "notes": ["Spin–orbit coupling, which is left out, splits a partly filled f shell, and may change the gap and this spectrum markedly.", "The onsets share the error of HSE06's gap. We have no test on such magnets, and in our tests on four magnetic dioxides of actinides HSE06 missed the measured gap by 0.3 eV on average.", "Coordinates of k are in the reciprocal axes of the conventional cell.", "The remaining notes are on the crystal's structure and ground state.", "A partly filled 5f shell has several states in r²SCAN, and a calculation can end in one that is up to 0.1 eV per atom above the lowest, with another gap and another ranking of the magnetic orders.", "The ground state's moments on uranium are the spins alone, without the orbital moments that spin–orbit coupling brings. The real moments on uranium, and their order, may be quite different, or they may vanish.", "r²SCAN puts the filled 5f levels of uranium too high and the empty ones too low, so the real gap may be much wider than r²SCAN's.", "r²SCAN can choose the wrong magnetic order, or give one to a crystal that really has none."], "caution": "Some of these results are doubtful; see the notes after them.", "values": {"refractive_index_at_long_wavelengths": 2.24, "electronic_permittivity": 5.0, "refractive_index_at_589_nm": 2.37, "refractive_index_at_589_nm_by_polarisation": {"along a": 2.54, "along b": 2.32, "along c": 2.25}, "birefringence_at_long_wavelengths": 0.167, "birefringence_at_589_nm": 0.299, "abbe_number": null, "onset_of_direct_absorption_at_1_per_μm_eV": 2.46, "onset_above_band_gap_eV": 0.12, "onset_of_direct_absorption_at_10_per_μm_eV": 2.96, "direct_absorption_at_589_nm_per_μm": 0, "efficiency_of_an_ideal_solar_cell_0.5_μm_thick_by_direct_absorption_percent": 12.8}, "structure": {"cell": {"a": 4.113, "b": 16.982, "c": 12.635}, "sites": [["Sr", "4a", 0, 0.1034, 0], ["Sr", "4a", 0, 0.1278, 0.3855], ["Mg", "4a", 0, 0.4761, 0.2277], ["U", "4a", 0, 0.2129, 0.6747], ["S", "4a", 0, 0.0574, 0.6357], ["S", "4a", 0, 0.2815, 0.0308], ["S", "4a", 0, 0.3062, 0.3136], ["S", "4a", 0, 0.3703, 0.6866], ["S", "4a", 0, 0.4965, 0.9124]], "relaxed_in": "r²SCAN", "starting_structure": "a calculated one from the Alexandria database"}, "ground_state": {"method": "r²SCAN", "program": "dft", "energy_above_hull_meV_per_atom": 40, "magnetic_order": "ferromagnetic"}, "notes_on_the_results": {"notes": ["Every transition is moved up by 1.70 eV, which makes the least direct gap 2.34 eV, as in HSE06. That is also its band gap.", "The transition across r²SCAN's least direct gap, at the zone-boundary point k = (0, 1, 0), is forbidden or nearly so: its Kane energy 2|p|²/m is under 0.01 eV. The first transition at that point whose mean Kane energy is 1 eV or more lies 2.82 eV higher.", "Some polarisation reaches 1 per μm at 2.43 eV, and at 2.64 eV all of them do, a spread of 0.22 eV. By axis, it is first reached at 2.43 eV along a, 2.64 eV along b and 2.62 eV along c.", "Up to 9 eV, the mean ε₂, smoothed by 0.1 eV, has a peak of 1.8 at 3.1 eV.", "The mean index rises by 0.1853 from 656 to 486 nm, for an Abbe number of 7.4, which doesn't count, since the crystal absorbs at or near those wavelengths.", "Sunlight (AM1.5G) offers 8.3 mA/cm² above the band gap of 2.34 eV, of which a film 500 nm thick on a mirror, with no reflection at its front, absorbs 6.8. With only the radiative loss of a perfect absorber with that gap, a film's efficiency would be 12.8%. That is as uncertain as the absorption near the edge.", "The shift exceeds the gap that it corrects, so the strength of the absorption near the edge is uncertain. Where that absorption is strong, the index is uncertain too, even at long wavelengths. In a magnet one shift for all transitions is crude, and those within an ion's own shell, which colour many such crystals, are missing. With uranium, spin–orbit coupling could lower the edge by anything from almost nothing to about 1.2 eV, and no value from this spectrum is corrected for that. If p, d or f levels of uranium form a band edge, spin–orbit coupling mixes them, which can brighten a weak or forbidden transition, though not one that parity forbids, and can shrink the spread between polarisations. r²SCAN misplaces the f levels of uranium, so the transitions from or to them are unreliable.", "The remaining notes are on the crystal's structure and ground state.", "The gap depends on the magnetic order: on the k-points of the final runs in r²SCAN, an order with opposed spins at +9.0 meV per U has a gap about 0.6 eV wider than the given order's."]}, "run_times": {"this_property": ["HSE06 single point with band energies, 2 runs (18 atoms, 20 k-points, bands at 5 k-points, spin-polarised): 10 to 15 min each on 16 vCPUs.", "PBEsol+U single point, 3 runs (18 atoms, 10 k-points, spin-polarised): 42 s to 3.4 min each on 4 vCPUs (Intel Xeon), summing to 7.0 min.", "PBEsol+U search for the lowest filling of the orbitals (18 atoms, 10 k-points, spin-polarised, light settings): 13 min on 4 vCPUs (Intel Xeon).", "r²SCAN single point with independent-particle optics, 2 runs (18 atoms, 144 k-points, spin-polarised): 10 min (1 k-point for the optics, 71 empty bands) and 26 min (125 empty bands, k·p interpolation between the k-points) on 16 vCPUs (Intel Xeon).", "Together these used 18 vCPU-hours."]}}